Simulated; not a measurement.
{"material": "Fm-3m Rh₂P(111) on P6₃/mmc NiAs(10-11)", "family": "joints between two conductors", "design": {"substrate": "NiAs", "film": "Rh2P", "fit": 1}, "method": "One abrupt interface between two stoichiometric slabs in vacuum, at 0 K, with the film strained to the substrate. Indices are on the axes of each space group's standard setting. Each crystal was relaxed beforehand in r²SCAN+rVV10 in VASP. The learned potential PET-MAD ranked its faces and endings, and with D3 chose the arrangement, and but for magnetic metals and some other magnets set the film's thinning and inner displacements and each slab's far face, which DFT holds as they are. r²SCAN+rVV10 in our DFT code (PAW, 480 eV, dipole correction) relaxed up to 6 Å on each side of the interface, and the same atoms of each slab alone, for up to three pairs of endings. The values are those of the pair with the highest work of separation less the cost of its two cuts, which is the potential's less what the bare slabs gain in DFT.", "check_against_measurements": {"summary": "The works were compared with published values for 30 pairs. The 6 pairs of solid elements, whose values rest on estimated surface energies, were 0.27 J/m² off (root mean square), but the 24 of a metal on a carbide, nitride or boride, mostly measured as liquid drops and then raised by 28% (the median by which the solid metals' calculated surface energies exceed their liquids' measured surface tensions), were 1.3 J/m² too high on average, and their differences hardly beat predicting none (1.15 against 1.26 J/m²). The work functions of 41 faces, nearly all of elements, were 0.31 eV off, and 0.11 eV too low on average. Works between other compounds, and the distance, are unchecked. About a fifth of the library was added after this comparison: most of its magnets, ordered alloys and semimetals, every crystal of over 24 atoms, and those with Pr, Nd or a noble gas.", "properties": {"work of separation": {"bar": "missed, with an error in a change of 1.18 J/m², against a bar of 0.45 and 1.44 for predicting no change", "least_change_taken_as_resolved": "1.45 J/m²"}, "contact potential": {"bar": "missed, with an error in a change of 0.41 eV, against a bar of 0.30 and 0.82 for predicting no change", "least_change_taken_as_resolved": "0.45 eV"}}}, "warnings": ["Nothing tests how far the two crystals would react in time, or whether this interface could be grown. Other faces, endings or oxygen contents can give very different values."], "substrate": {"formula": "NiAs", "space_group": "P6_3/mmc", "lattice_lengths_A": [3.593, 3.593, 4.999], "face": "(10-11)", "cells_in_the_ending": 1, "outer_planes_before_relaxing": "Ni, NiAs at 1.2 Å, As at 1.5 Å, Ni at 2.6 Å", "on_the_relaxed_bare_face": "each element's outermost atom lies at a depth of 0.0 Å for Ni and 0.4 Å for As", "bare_work_function_eV": 4.68}, "film": {"formula": "Rh2P", "space_group": "Fm-3m", "lattice_lengths_A": [5.498, 5.498, 5.498], "face": "(111)", "cells_in_the_ending": 1, "outer_planes_before_relaxing": "Rh, P at 0.8 Å, Rh at 1.6 Å", "on_the_relaxed_bare_face": "each element's outermost atom lies at a depth of 0.0 Å for Rh and 0.7 Å for P", "note": "The lattice lengths are the unstrained crystal's, and the bare levels the strained film's.", "bare_work_function_eV": 4.7}, "fit": "8 cells of Rh₂P(111) on 5 of NiAs(10-11), with [10-1] along [1-10-1], in 105.8 Å² and 196 atoms; the film is strained by +2.8% and −1.7% in the plane and −0.4% along its normal", "values": {"work_of_separation_J_per_m2": 2.71, "shortest_distance_across_A": 2.2, "contact_potential_eV": 0.02}, "standard_errors": {}, "definitions": {"work_of_separation_J_per_m2": "The energy to part the interface into two relaxed slabs, with the film still strained.", "shortest_distance_across_A": "The shortest distance between an atom of the substrate and one of the film.", "contact_potential_eV": "The film's work function less the substrate's, on the bare faces that join."}, "search": ["the learned potential PET-MAD, with D3's dispersion, relaxed 32 placings of 2 pairs of endings, and has a work of separation of 2.91 J/m² for this one", "NiAs ends, before relaxing and in one cell of its face, in Ni, NiAs at 1.2 Å, As at 1.5 Å, Ni at 2.6 Å", "Rh₂P ends, before relaxing and in one cell of its face, in Rh, P at 0.8 Å, Rh at 1.6 Å"], "other_endings": ["in the same DFT with NiAs ending in NiAs, As at 0.4 Å, Ni at 1.5 Å, NiAs at 2.8 Å, which ranks 0.50 J/m² behind: contact potential −0.33 eV and work of separation 2.20 J/m², with a bare work function of 5.03 eV for NiAs and Rh–As nearest across (its joined cell's furthest atom, of Rh, moved 0.40 Å)"], "bonding": "shortest distance across 2.20 Å (P–Ni, the film's atom first); contacts within 1.17 times their covalent radii and 0.7 Å of both atoms' shortest: P–Ni 3.8 per nm² at 2.20–2.37 Å, Rh–As 9.5 per nm² at 2.41–2.99 Å, Rh–Ni 19.8 per nm² at 2.49–3.01 Å", "structure": {"cell_A": [[-5.39, -5.889, 0.0], [7.187, -11.777, 0.0], [0.0, 0.0, 38.4]], "symbols": "As Ni As Ni As Ni As Ni As Ni As Ni As Ni As Ni As Ni As Ni As Ni As Ni As Ni As Ni As Ni As Ni As Ni As Ni As Ni As Ni As Ni As Ni As Ni As Ni As Ni As Ni As Ni As Ni As Ni As Ni As Ni As Ni As Ni As Ni As Ni As Ni As Ni As Ni As Ni As Ni As Ni As Ni As Ni As Ni As Ni As Ni As Ni As Ni As Ni As Ni Rh P Rh Rh P Rh Rh P Rh Rh P Rh Rh P Rh Rh P Rh Rh P Rh Rh P Rh Rh P Rh Rh P Rh Rh P Rh Rh P Rh Rh P Rh Rh P Rh Rh P Rh Rh P Rh Rh P Rh Rh P Rh Rh P Rh Rh P Rh Rh P Rh Rh P Rh Rh P Rh Rh P Rh Rh P Rh Rh P Rh Rh P Rh Rh P Rh Rh P Rh Rh P Rh Rh P Rh Rh P Rh", "substrate_atoms": 100, "positions_from_the_learned_potential_A": [[1.8, -5.82, 7.16], [1.79, -10.18, 7.61], [-0.0, -8.72, 7.55], [-0.0, -6.55, 8.66], [1.8, -10.34, 9.87], [0.0, -8.71, 10.0], [1.8, -7.06, 10.16], [-0.0, -10.82, 11.38], [0.0, -8.67, 12.42], [1.8, -7.06, 12.64], [1.8, -11.34, 12.86], [1.78, -9.16, 13.91], [1.8, -7.02, 15.06], [1.87, -11.28, 15.21], [-0.01, -9.66, 15.45], [0.01, -7.55, 16.56], [1.87, -10.92, 17.5], [-0.12, -9.69, 17.83], [1.46, -8.04, 18.5], [0.6, -12.17, 18.88], [1.8, -17.6, 7.16], [-0.0, -4.29, 7.61], [-1.8, -2.83, 7.55], [5.39, -12.44, 8.66], [0.0, -4.45, 9.87], [-1.8, -2.82, 10.0], [-0.0, -1.17, 10.16], [-1.8, -4.93, 11.38], [-1.8, -2.78, 12.42], [-0.0, -1.17, 12.64], [-0.0, -5.45, 12.86], [-0.0, -3.26, 13.96], [0.0, -0.98, 14.99], [0.02, -5.43, 15.23], [-1.78, -3.78, 15.43], [5.6, -13.44, 16.56], [0.15, -5.41, 17.67], [-1.91, -3.78, 17.74], [0.03, -2.56, 18.09], [-1.67, -5.85, 18.94], [-0.0, -11.71, 7.16], [5.39, -10.18, 7.61], [3.59, -8.72, 7.55], [3.59, -6.55, 8.66], [5.39, -10.34, 9.87], [3.59, -8.71, 10.0], [-0.0, -12.95, 10.16], [3.59, -10.82, 11.38], [3.59, -8.67, 12.42], [-0.0, -12.94, 12.64], [5.39, -11.34, 12.86], [5.44, -9.18, 13.93], [0.03, -12.9, 15.06], [5.26, -11.27, 15.33], [3.59, -9.63, 15.37], [3.59, -7.65, 16.54], [5.2, -11.36, 17.73], [3.36, -9.4, 18.77], [-0.15, -14.13, 18.08], [3.28, -11.95, 18.88], [-1.8, -5.82, 7.16], [-1.8, -10.18, 7.61], [-3.59, -8.72, 7.55], [-3.6, -6.55, 8.66], [-1.8, -10.34, 9.87], [-3.59, -8.71, 10.0], [-1.8, -7.06, 10.16], [1.79, -4.93, 11.38], [-3.59, -8.67, 12.42], [-1.8, -7.06, 12.64], [-1.8, -11.34, 12.86], [-1.8, -9.18, 13.92], [-1.81, -7.04, 15.08], [-1.77, -11.3, 15.3], [1.82, -3.78, 15.4], [-3.71, -7.51, 16.59], [-1.5, -11.5, 17.74], [1.96, -3.83, 17.68], [-1.87, -8.07, 18.2], [2.1, -5.85, 19.0], [3.59, -11.71, 7.16], [-3.6, -4.29, 7.61], [1.8, -14.61, 7.55], [1.79, -12.44, 8.66], [-3.59, -4.45, 9.87], [1.8, -14.6, 10.0], [3.59, -12.95, 10.16], [1.79, -16.71, 11.38], [1.8, -14.55, 12.42], [3.59, -12.94, 12.64], [-3.59, -5.45, 12.86], [3.57, -15.07, 13.95], [3.59, -12.99, 15.11], [-3.54, -5.38, 15.32], [1.77, -15.58, 15.56], [1.8, -13.4, 16.67], [-3.68, -5.44, 17.85], [1.59, -15.66, 17.98], [3.49, -14.12, 18.12], [-0.2, -0.46, 18.81], [-1.8, -7.34, 31.24], [-0.16, -8.81, 30.53], [-2.34, -9.54, 29.72], [-0.22, -8.78, 28.16], [-2.39, -9.52, 27.38], [-1.88, -7.3, 26.6], [-2.45, -9.48, 25.03], [-1.93, -7.27, 24.25], [-0.28, -8.76, 23.49], [-1.98, -7.25, 21.92], [-0.35, -8.75, 21.2], [-2.47, -9.4, 20.22], [-2.93, -3.66, 31.24], [-1.28, -5.13, 30.53], [-3.47, -5.86, 29.72], [-1.34, -5.1, 28.16], [-3.52, -5.84, 27.38], [-3.0, -3.62, 26.6], [-3.57, -5.81, 25.02], [-3.05, -3.6, 24.24], [-1.4, -5.06, 23.44], [-3.07, -3.57, 21.88], [-1.44, -5.04, 21.07], [-3.7, -5.81, 20.42], [3.14, -11.76, 31.24], [4.78, -13.23, 30.53], [2.6, -13.96, 29.72], [4.72, -13.2, 28.16], [2.55, -13.93, 27.38], [3.06, -11.72, 26.6], [2.49, -13.91, 25.02], [3.01, -11.69, 24.24], [4.62, -13.15, 23.45], [2.94, -11.65, 21.8], [4.6, -13.13, 21.1], [2.4, -13.94, 20.29], [2.02, -8.08, 31.24], [3.66, -9.54, 30.53], [1.47, -10.28, 29.72], [3.6, -9.52, 28.16], [1.42, -10.25, 27.38], [1.94, -8.04, 26.6], [1.38, -10.23, 25.03], [1.91, -8.02, 24.27], [3.55, -9.52, 23.47], [1.91, -8.0, 21.95], [3.5, -9.45, 21.09], [1.27, -10.05, 20.23], [0.89, -4.39, 31.24], [2.53, -5.86, 30.53], [0.35, -6.6, 29.72], [2.48, -5.84, 28.16], [0.3, -6.57, 27.38], [0.81, -4.36, 26.6], [0.25, -6.55, 25.02], [0.76, -4.33, 24.25], [2.41, -5.79, 23.49], [0.74, -4.32, 21.86], [2.38, -5.8, 21.18], [0.22, -6.64, 20.43], [-0.23, -0.71, 31.24], [-3.98, -8.07, 30.53], [-0.77, -2.92, 29.72], [-4.04, -8.05, 28.16], [-0.82, -2.89, 27.38], [-0.31, -0.68, 26.6], [-0.89, -2.86, 25.02], [-0.37, -0.66, 24.24], [1.27, -2.13, 23.46], [-0.44, -0.64, 21.9], [1.26, -2.13, 21.13], [-0.93, -2.8, 20.28], [0.44, -14.7, 31.24], [2.08, -16.17, 30.53], [5.29, -11.01, 29.72], [2.03, -16.14, 28.16], [5.24, -10.99, 27.38], [0.37, -14.67, 26.6], [5.2, -10.97, 25.03], [0.32, -14.65, 24.25], [1.96, -16.11, 23.46], [0.27, -14.61, 21.9], [1.9, -16.08, 21.14], [5.18, -10.9, 20.27], [-0.68, -11.02, 31.24], [0.96, -12.49, 30.53], [4.17, -7.33, 29.72], [0.9, -12.46, 28.16], [4.12, -7.31, 27.38], [-0.76, -10.99, 26.6], [4.08, -7.29, 25.02], [-0.8, -10.96, 24.26], [0.85, -12.42, 23.45], [-0.86, -10.95, 21.87], [0.77, -12.4, 21.1], [4.02, -7.28, 20.28]], "relaxed_positions_A": [[1.8, -5.82, 7.16], [1.79, -10.18, 7.61], [-0.0, -8.72, 7.55], [-0.0, -6.55, 8.66], [1.8, -10.34, 9.87], [0.0, -8.71, 10.0], [1.8, -7.06, 10.16], [-0.0, -10.82, 11.38], [0.0, -8.67, 12.42], [1.8, -7.06, 12.64], [1.8, -11.34, 12.86], [1.79, -9.18, 13.9], [1.82, -7.04, 15.08], [1.84, -11.31, 15.2], [-0.01, -9.67, 15.45], [0.03, -7.57, 16.59], [1.89, -10.96, 17.51], [-0.06, -9.7, 17.86], [1.56, -8.07, 18.46], [0.58, -12.15, 18.94], [1.8, -17.6, 7.16], [-0.0, -4.29, 7.61], [-1.8, -2.83, 7.55], [5.39, -12.44, 8.66], [0.0, -4.45, 9.87], [-1.8, -2.82, 10.0], [-0.0, -1.17, 10.16], [-1.8, -4.93, 11.38], [-1.8, -2.78, 12.42], [0.0, -1.17, 12.64], [0.0, -5.45, 12.86], [0.01, -3.28, 13.96], [-0.01, -1.08, 15.06], [0.02, -5.46, 15.25], [-1.78, -3.79, 15.44], [5.48, -13.42, 16.64], [0.13, -5.41, 17.72], [-1.84, -3.82, 17.75], [0.02, -2.5, 18.09], [-1.7, -5.87, 18.99], [-0.0, -11.71, 7.16], [5.39, -10.18, 7.61], [3.59, -8.72, 7.55], [3.59, -6.55, 8.66], [5.39, -10.34, 9.87], [3.59, -8.71, 10.0], [-0.0, -12.95, 10.16], [3.59, -10.82, 11.38], [3.59, -8.67, 12.42], [0.0, -12.94, 12.64], [5.39, -11.34, 12.86], [5.41, -9.19, 13.93], [0.03, -12.96, 15.1], [5.29, -11.28, 15.32], [3.58, -9.64, 15.4], [3.53, -7.67, 16.65], [5.19, -11.29, 17.74], [3.42, -9.47, 18.78], [-0.12, -14.12, 18.11], [3.3, -12.01, 18.86], [-1.8, -5.82, 7.16], [-1.8, -10.18, 7.61], [-3.59, -8.72, 7.55], [-3.6, -6.55, 8.66], [-1.8, -10.34, 9.87], [-3.59, -8.71, 10.0], [-1.8, -7.06, 10.16], [1.79, -4.93, 11.38], [-3.59, -8.67, 12.42], [-1.8, -7.06, 12.64], [-1.8, -11.34, 12.86], [-1.81, -9.19, 13.94], [-1.8, -7.04, 15.09], [-1.74, -11.36, 15.28], [1.83, -3.81, 15.43], [-3.62, -7.53, 16.63], [-1.53, -11.43, 17.75], [1.93, -3.85, 17.73], [-1.85, -8.09, 18.23], [2.1, -5.89, 19.03], [3.59, -11.71, 7.16], [-3.6, -4.29, 7.61], [1.8, -14.61, 7.55], [1.79, -12.44, 8.66], [-3.59, -4.45, 9.87], [1.8, -14.6, 10.0], [3.59, -12.95, 10.16], [1.79, -16.71, 11.38], [1.8, -14.55, 12.42], [3.59, -12.94, 12.64], [-3.59, -5.45, 12.86], [3.59, -15.08, 13.95], [3.58, -12.98, 15.11], [-3.58, -5.41, 15.3], [1.78, -15.57, 15.52], [1.81, -13.38, 16.73], [-3.68, -5.43, 17.84], [1.63, -15.65, 17.92], [3.53, -14.2, 18.15], [-0.21, -0.4, 18.84], [-1.81, -7.35, 31.3], [-0.17, -8.82, 30.59], [-2.35, -9.55, 29.78], [-0.23, -8.79, 28.22], [-2.4, -9.53, 27.43], [-1.89, -7.32, 26.66], [-2.45, -9.49, 25.08], [-1.93, -7.28, 24.3], [-0.29, -8.77, 23.53], [-1.98, -7.27, 21.96], [-0.35, -8.75, 21.24], [-2.48, -9.41, 20.24], [-2.93, -3.67, 31.3], [-1.29, -5.14, 30.59], [-3.47, -5.87, 29.78], [-1.35, -5.11, 28.22], [-3.53, -5.85, 27.43], [-3.01, -3.64, 26.66], [-3.57, -5.82, 25.07], [-3.06, -3.61, 24.28], [-1.4, -5.07, 23.49], [-3.08, -3.58, 21.89], [-1.43, -5.06, 21.12], [-3.71, -5.86, 20.46], [3.13, -11.77, 31.3], [4.77, -13.24, 30.59], [2.59, -13.97, 29.78], [4.72, -13.21, 28.22], [2.54, -13.94, 27.43], [3.05, -11.73, 26.66], [2.48, -13.93, 25.07], [3.0, -11.71, 24.28], [4.6, -13.16, 23.48], [2.9, -11.67, 21.81], [4.58, -13.15, 21.13], [2.39, -13.96, 20.3], [2.01, -8.09, 31.3], [3.65, -9.56, 30.59], [1.47, -10.29, 29.78], [3.59, -9.53, 28.22], [1.42, -10.26, 27.43], [1.93, -8.05, 26.66], [1.37, -10.24, 25.08], [1.91, -8.04, 24.32], [3.54, -9.54, 23.51], [1.9, -8.01, 22.0], [3.49, -9.47, 21.14], [1.27, -10.01, 20.23], [0.89, -4.41, 31.3], [2.53, -5.88, 30.59], [0.34, -6.61, 29.78], [2.47, -5.85, 28.22], [0.29, -6.58, 27.43], [0.81, -4.37, 26.66], [0.25, -6.56, 25.07], [0.75, -4.34, 24.29], [2.42, -5.79, 23.54], [0.74, -4.33, 21.89], [2.38, -5.82, 21.22], [0.2, -6.64, 20.45], [-0.24, -0.73, 31.3], [-3.99, -8.08, 30.59], [-0.78, -2.93, 29.78], [-4.04, -8.06, 28.22], [-0.83, -2.9, 27.43], [-0.32, -0.69, 26.66], [-0.9, -2.87, 25.07], [-0.37, -0.67, 24.29], [1.26, -2.15, 23.51], [-0.45, -0.68, 21.94], [1.25, -2.15, 21.16], [-0.94, -2.8, 20.28], [0.44, -14.71, 31.3], [2.08, -16.18, 30.59], [5.28, -11.02, 29.78], [2.02, -16.15, 28.22], [5.23, -11.0, 27.43], [0.36, -14.68, 26.66], [5.2, -10.99, 25.08], [0.32, -14.66, 24.3], [1.96, -16.13, 23.49], [0.27, -14.63, 21.93], [1.89, -16.12, 21.17], [5.15, -10.96, 20.33], [-0.69, -11.03, 31.3], [0.95, -12.5, 30.59], [4.16, -7.34, 29.78], [0.9, -12.47, 28.22], [4.11, -7.32, 27.43], [-0.77, -11.0, 26.66], [4.07, -7.31, 25.07], [-0.8, -10.97, 24.3], [0.84, -12.43, 23.5], [-0.85, -10.95, 21.88], [0.77, -12.42, 21.15], [4.01, -7.3, 20.31]], "largest_force_eV_per_A": 0.02}, "run_times": ["structure search with the learned potential PET-MAD and D3 (196 atoms): 375 s on 16 vCPUs (Intel Xeon).", "r²SCAN+rVV10 relaxation of a slab in our DFT code, 5 runs (96 to 196 atoms): 97 to 1,083 s each on 16 vCPUs (AMD EPYC, Intel Xeon).", "r²SCAN+rVV10 single point of a slab in our DFT code, 2 runs (196 atoms): 445 to 462 s each on 60 vCPUs (Intel Xeon).", "r²SCAN+rVV10 single point of a slab in our DFT code, 3 runs (96 to 100 atoms): 130 to 187 s each on 16 vCPUs (AMD EPYC, Intel Xeon)."]}